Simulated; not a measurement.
{"formula": "CaV2O6", "space_group": "C2/m", "property": "a calculation that gave no result", "of": {"calculation": "a search for hops in a learned potential", "settings": {"ion": "O", "by": "vacancy"}}, "method": {"name": "a search for hops in a learned potential, for the crystal as relaxed in r²SCAN", "program": "UPET 0.3.1, and the DFT code"}, "notes": ["The remaining notes are on the crystal's structure and ground state.", "In our tests on thirteen oxides of pentavalent V, the gap in r²SCAN was from 13% narrower than the measured one to 30% wider, and more often wider."], "caution": "The crystal's structure or ground state is in some doubt; see the notes after the results.", "structure": {"cell": {"a": 10.114, "b": 3.636, "c": 7.131, "beta": 103.5}, "sites": [["Ca", "2a", 0, 0, 0], ["V", "4i", 0.2362, 0, 0.6712], ["O", "4i", 0.0902, 0, 0.7284], ["O", "4i", 0.246, 0, 0.3964], ["O", "4i", 0.3601, 0, 0.874]], "relaxed_in": "r²SCAN", "starting_structure": "a calculated one from the Materials Project"}, "ground_state": {"method": "r²SCAN", "program": "dft", "energy_above_hull_meV_per_atom": 0, "magnetic_order": "none"}, "notes_on_the_results": {"notes": ["No barrier is given for O by vacancies in all three directions, since the search in the learned potential failed to reach the saddle of a hop that may decide the barrier, and a second search, in PET-OMat, gave no sound path either. So DFT had no sound path to calculate. The search ran in the learned potential PET-MAD, in a supercell of 54 atoms that repeats every 9.5 Å, with the crystal's lattice held. The vacancy and its saddles were then relaxed again in a cell of 324 atoms (16.1 Å), whose energies are given. The potential has no notion of charge. The vacancy is split, with one O between two empty sites, O2 and O2, that lie 2.33 Å apart (that O has 2 V at 1.76 Å). It is 0.09 eV higher at O2; 0.14 eV higher when split, with one O between two empty sites, O1 and O3, that lie 5.48 Å apart (that O has 2 V at 1.81 Å, and 1 atom of V has moved 1.2 Å); 0.39 eV higher when split, with one O between two empty sites, O1 and O2, that lie 3.14 Å apart (that O has 3 V at 1.83 to 1.97 Å and 6 O at 2.51 to 2.86 Å); and 0.59 eV higher at O3. A plain vacancy at O1 isn't stable. Energies are counted from the vacancy's lowest form. The vacancy's lowest hops are one from the split form on O2/O2 to O2, of 1.13 Å, with its saddle at 0.10 eV; one from the split form on O2/O2 to the split form on O1/O2, in which 2 atoms move together, by 2.74 and 1.45 Å, at 0.52 eV; one from the split form on O2/O2 to the split form on O1/O2, in which 3 atoms move together, by 2.74, 1.13 and 0.82 Å, at 0.52 eV; one from the split form on O2/O2 to the split form on O1/O3, in which 3 atoms move together, by 2.68, 1.13 and 0.79 Å, at 0.52 eV; another from the split form on O2/O2 to the split form on O1/O3, in which 3 atoms move together, by 2.68, 1.13 and 0.79 Å, at 0.53 eV. Of 40 candidate hops, 14 were followed to a saddle. As the potential relaxes them, without DFT, the hops that it followed to a saddle cross the crystal in all three directions at 1.30 eV, which is at best an upper limit. That figure doesn't count as a value. Halfway along, and roughly relaxed by the potential in the smaller cell, 4 hops whose saddles weren't reached lie at 0.28 eV, 0.29 eV, 0.63 eV and 0.93 eV. The search broke down there, so that is no result. Every barrier, place, length and energy here, but the perfect crystal's, comes from structures that the learned potential relaxed and DFT didn't. The potential's own figures are also in doubt, since the vacancy's forms shift against each other by 0.42 eV between supercells of 54 and 324 atoms. Fixed settings of the search for hops, unless a run says otherwise: BFGS relaxes the defect's forms to 0.015 eV/Å or for 150 steps, whichever comes first. A band starts with 5 to 9 images between its ends, and has springs of 1 eV/Å² and the improved tangent. FIRE moves it to 0.3 eV/Å or for 25 steps, and then, with its top image climbing and looser limits for the others, to 0.04 eV/Å or for 80 steps. A band that passes a resting place is split there. A top image that hasn't settled is then moved on its own, by BFGS. A hop is given up if its ends relax to other places, if over 0.12 eV/Å is left on its top image, or if an atom jumps over 2.2 Å between images. In a larger cell BFGS relaxes each form and saddle to 0.01 eV/Å or for 110 steps, with a saddle kept from moving along its band. Any band still running 120 minutes into the search is stopped, and so is any relaxation at 180 minutes. Within one search, any second potential only recalculates the energies, with no atom moved, and its figures aren't given here.", "In hindsight, the atoms don't move in step in the hops whose moves are 2.74, 1.13 and 0.82 Å; and 2.68, 1.13 and 0.79 Å, though they're said to move together. At the top of each path, at least one of them has under a third of the fastest one's pace, for the length of its move.", "The remaining notes are on the crystal's structure and ground state.", "Only estimates put some other structures of this formula higher, so one may still be lower. They rest partly on stored DFT results in the DFT code's r²SCAN and the DFT code's r²SCAN+rVV10, shifted by a fit to the scale of the DFT code's r²SCAN, and partly on a structure that a learned potential relaxed, and DFT didn't."]}, "run_times": {"this_calculation": ["The learned potential PET-MAD, relaxations and nudged elastic bands for a vacancy's hops (53 atoms, at least 14 paths, minima and saddles relaxed again with 323 atoms): 26 min on 16 vCPUs (AMD EPYC).", "The learned potential PET-OMat, relaxations and nudged elastic bands for a vacancy's hops, unfinished (53 atoms): 18 min on 16 vCPUs (Intel Xeon).", "Together these used 12 vCPU-hours."]}}